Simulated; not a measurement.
{"formula": "C7H8N2O3S", "space_group": "P-1", "property": "electric field gradients and quadrupole couplings", "method": {"name": "r²SCAN+rVV10", "program": "dft", "known_error": "In our tests on 74 crystals, 83 quadrupole couplings of various elements lay typically 10% from the measured ones, and within 25% four times in five, though small ones can be far off."}, "notes": ["The gradients are for atoms at rest. Vzz is the tensor's principal value of largest size. A coupling is the size of eQVzz/h, for the isotope's tabulated quadrupole moment Q (Stone, IAEA, INDC(NDS)-0833, 2021). A site's number counts its element's sites in the structure's order.", "Our tests had no ²H, and no ¹⁴N in a molecule. Where water or a CH₃, NH₃ or NH₄ group turns, a measured coupling is an average, and can be far smaller.", "The remaining notes are on the crystal's structure and ground state.", "In a crystal of molecules, the gap in r²SCAN+rVV10 was typically 35 to 45% narrower than by G₀W₀ in our tests."], "caution": "Some of these results are doubtful; see the notes after them.", "values": {"sites": {"C1": {"Vzz_1e21_V_per_m2": 5.32, "asymmetry": 0.16}, "C2": {"Vzz_1e21_V_per_m2": 0.85, "asymmetry": 0.47}, "C3": {"Vzz_1e21_V_per_m2": -3.22, "asymmetry": 0.94}, "C4": {"Vzz_1e21_V_per_m2": 2.93, "asymmetry": 0.51}, "C5": {"Vzz_1e21_V_per_m2": -2.91, "asymmetry": 0.6}, "C6": {"Vzz_1e21_V_per_m2": 1.94, "asymmetry": 0.66}, "C7": {"Vzz_1e21_V_per_m2": 3.31, "asymmetry": 0.39}, "H1": {"Vzz_1e21_V_per_m2": 2.67, "asymmetry": 0.03, "isotope": "2H", "quadrupole_coupling_size_MHz": 0.185, "highest_NQR_line_MHz": 0.14}, "H2": {"Vzz_1e21_V_per_m2": 2.73, "asymmetry": 0.09, "isotope": "2H", "quadrupole_coupling_size_MHz": 0.189, "highest_NQR_line_MHz": 0.146}, "H3": {"Vzz_1e21_V_per_m2": 3.23, "asymmetry": 0.17, "isotope": "2H", "quadrupole_coupling_size_MHz": 0.223, "highest_NQR_line_MHz": 0.177}, "H4": {"Vzz_1e21_V_per_m2": 2.75, "asymmetry": 0.09, "isotope": "2H", "quadrupole_coupling_size_MHz": 0.19, "highest_NQR_line_MHz": 0.147}, "H5": {"Vzz_1e21_V_per_m2": 2.82, "asymmetry": 0.02, "isotope": "2H", "quadrupole_coupling_size_MHz": 0.195, "highest_NQR_line_MHz": 0.147}, "H6": {"Vzz_1e21_V_per_m2": 2.61, "asymmetry": 0.19, "isotope": "2H", "quadrupole_coupling_size_MHz": 0.18, "highest_NQR_line_MHz": 0.144}, "H7": {"Vzz_1e21_V_per_m2": 2.84, "asymmetry": 0.0, "isotope": "2H", "quadrupole_coupling_size_MHz": 0.196, "highest_NQR_line_MHz": 0.147}, "H8": {"Vzz_1e21_V_per_m2": 2.78, "asymmetry": 0.06, "isotope": "2H", "quadrupole_coupling_size_MHz": 0.192, "highest_NQR_line_MHz": 0.147}, "O1": {"Vzz_1e21_V_per_m2": -13.5, "asymmetry": 0.26, "isotope": "17O", "quadrupole_coupling_size_MHz": 8.36, "highest_NQR_line_MHz": 2.48}, "O2": {"Vzz_1e21_V_per_m2": 14.7, "asymmetry": 0.33, "isotope": "17O", "quadrupole_coupling_size_MHz": 9.12, "highest_NQR_line_MHz": 2.68}, "O3": {"Vzz_1e21_V_per_m2": -15.3, "asymmetry": 0.01, "isotope": "17O", "quadrupole_coupling_size_MHz": 9.49, "highest_NQR_line_MHz": 2.85}, "N1": {"Vzz_1e21_V_per_m2": -5.31, "asymmetry": 0.55, "Vzz_axis": "at 89° to the line to its nearest atom, an H", "isotope": "14N", "quadrupole_coupling_size_MHz": 2.63, "highest_NQR_line_MHz": 2.33}, "N2": {"Vzz_1e21_V_per_m2": -4.92, "asymmetry": 0.98, "isotope": "14N", "quadrupole_coupling_size_MHz": 2.43, "highest_NQR_line_MHz": 2.42}, "S": {"Vzz_1e21_V_per_m2": -18.0, "asymmetry": 0.97, "isotope": "33S", "quadrupole_coupling_size_MHz": 30.3, "highest_NQR_line_MHz": 17.4}}}, "structure": {"cell": {"a": 3.962, "b": 9.544, "c": 10.401, "alpha": 90.64, "beta": 93.66, "gamma": 91.54}, "sites": [["C", "2i", 0.0308, 0.2295, 0.4205], ["C", "2i", 0.1762, 0.8972, 0.628], ["C", "2i", 0.1885, 0.5767, 0.6948], ["C", "2i", 0.3158, 0.1975, 0.9661], ["C", "2i", 0.3633, 0.3513, 0.7817], ["C", "2i", 0.3594, 0.4441, 0.6855], ["C", "2i", 0.4787, 0.791, 0.2277], ["H", "2i", 0.0113, 0.9867, 0.6334], ["H", "2i", 0.1155, 0.2194, 0.5214], ["H", "2i", 0.1221, 0.2068, 0.1402], ["H", "2i", 0.2488, 0.249, 0.3642], ["H", "2i", 0.2927, 0.8812, 0.7244], ["H", "2i", 0.3218, 0.0462, 0.1012], ["H", "2i", 0.3735, 0.923, 0.5633], ["H", "2i", 0.4768, 0.4167, 0.5976], ["O", "2i", 0.0726, 0.6209, 0.7936], ["O", "2i", 0.1649, 0.6432, 0.5825], ["O", "2i", 0.3321, 0.8271, 0.3217], ["N", "2i", 0.2427, 0.1458, 0.0778], ["N", "2i", 0.4794, 0.1295, 0.8793], ["S", "2i", 0.1892, 0.3704, 0.9282]], "relaxed_in": "r²SCAN+rVV10", "starting_structure": "a measured one from the Crystallography Open Database"}, "ground_state": {"method": "r²SCAN+rVV10", "program": "dft", "energy_above_hull_meV_per_atom": 206, "magnetic_order": "none"}, "notes_on_the_results": {"notes": ["By Löwdin's projections, N1's p orbital along the axis of Vzz holds 1.57 electrons, and the two across it 1.30 each on average; N2's p orbital along the axis of Vzz holds 1.52 electrons, and the two across it 1.24 each on average. These counts move charge from anions to cations, so they compare only between sites with like neighbours, and to about 0.03 electron. In our tests such counts followed large changes of a gradient, but not always those of about 10%.", "Where the asymmetry is near 1, Vzz's sign and axis say little."]}, "run_times": {"this_property": ["r²SCAN+rVV10 single point with electric field gradients (42 atoms, 96 k-points): 16 s on 16 vCPUs (AMD EPYC).", "r²SCAN+rVV10 single point (42 atoms, 96 k-points): 23 s on 16 vCPUs (AMD EPYC).", "Together these used 10 vCPU-minutes."]}}